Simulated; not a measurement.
{"material": "amorphous Al₀.₅Si₀.₅N₁.₁₇ on monolayer MoTe₂", "family": "amorphous insulators on monolayer channels", "design": {"channel": "MoTe2", "host": "Al", "guest": "Si", "share": 0.5, "nitrogen": 1}, "what": "one periodic stack of amorphous Al₀.₅Si₀.₅N₁.₁₇ and monolayer MoTe₂, with two interfaces", "formula": "Al43Mo12H8N103Si43Te24", "method": "A stack is periodic, with one perfect trigonal prismatic sheet of 12 formula units between the two faces of a film of the insulator. The film was melted and quenched alone by the learned potential PET-MAD, with every mass set to 25 u, and four hydrogens on each face, which extra anions balance (two H₂O in an oxide). Restraints kept it within 21 Å, the anions apart, and each hydrogen on an anion near its face. That potential, with D3's dispersion, laid the sheet on the film and set the stack's height. Then r²SCAN+rVV10 relaxed its atoms for up to about eight steps at Γ, and r²SCAN at one other k-point lined up the sheet and the film's middle by the potentials at their atoms. The insulator's edges are medians over 5 cells of the glass alone, which PET-MAD quenched and r²SCAN relaxed. They are from PBE0 with 1/ε∞ of exact exchange, in one snapshot of PET-MAD's zero-point and 300 K vibrations. The sheet is cut from the 2H crystal, as r²SCAN+rVV10 relaxes that. Its edges are the free sheet's in HSE06, each moved as spin–orbit coupling moves r²SCAN's. The code is our DFT code, but for the crystal, the spin–orbit shifts and the glass's ε∞, which are VASP's.", "check_against_measurements": {"summary": "This method failed its check, against 20 barriers for holes by photoemission on MoS₂ and WS₂ of one or more layers. A change of insulator was 1.31 eV off (root mean square), where 0.5 was allowed and predicting no change gives 1.28. The values were 1.0 eV off, and the worst, one each of TiO₂ and ZnO, 2.5 eV. Three changes of channel on silica were 0.95 eV off, against 0.57. Six conduction edges by internal photoemission were from 0.4 eV too low to 1.4 eV too high. These figures are from before hydrogen was tethered to the anions in the melt. The channel's gap, which the barrier for electrons subtracts, is unchecked, as are the density, the permittivity and the bonds.", "properties": {}}, "caveats": ["The barriers rest on the dipoles of the film's faces, which the potential and the assumed amount of hydrogen set, and the standard errors leave that out. The potential feels no long-range field, and nothing keeps a film unpolarised. So a stack's barriers are for the film's middle, between faces whose own can differ by 2 eV. An insulator that is grown on a sheet may meet it quite differently, and its screening of the sheet's gap isn't included.", "A stack has a gap if r²SCAN gives it over 0.3 eV at its one k-point. The others are averaged in, and the mean is unsound if they are the majority.", "By our own rule, a cell is partly crystallised if its cations' strongest Bragg peak is over half a perfect crystal's. Glassy ones have 0.15 to 0.4 of it, and some lie between.", "The hybrid's gaps of these glasses can miss those of real films by about 2 eV either way. Silica's is 9.9 eV against a measured 8.9 (Afanas'ev and Stesmans, 2000).", "The quick quench leaves defects in some films, such as molecules of water, or silicon with under four anions."], "this_stack": {"electron_barrier_ev": 1.721, "hole_barrier_ev": 1.169, "r2scan_gap_at_one_k_point_ev": 0.196}, "mean_of_all_stacks": {"electron_barrier_ev": 1.629, "hole_barrier_ev": 1.261, "percent_with_a_gap": 62.5}, "partly_crystallised": false, "strongest_bragg_peak_of_the_cations": 0.21, "closest_pair_across_without_hydrogen": {"atoms": "Te–Si", "angstrom": 2.61}, "hydrogens_on_no_anion": 0, "oxygens_with_two_or_more_hydrogens": 0, "silicons_with_under_four_anions": 5, "quench_ps": 14.1, "structure_from_learned_potential": {"lattice_angstrom": [[12.271, 0.0, 0.0], [-6.135, 10.627, 0.0], [0.0, 0.0, 26.222]], "sites_fractional": [["Mo", 0.1317, 0.5904, 0.0677], ["Te", 0.7993, 0.2574, 0.9992], ["Te", 0.7981, 0.2601, 0.1353], ["Mo", 0.2982, 0.9241, 0.068], ["Te", 0.9661, 0.5922, 0.9988], ["Te", 0.9639, 0.5902, 0.1356], ["Mo", 0.132, 0.0913, 0.0686], ["Te", 0.7967, 0.7555, 0.9988], ["Te", 0.7957, 0.7549, 0.1379], ["Mo", 0.2926, 0.4208, 0.0689], ["Te", 0.9637, 0.0897, 0.0004], ["Te", 0.9648, 0.0906, 0.1369], ["Mo", 0.4634, 0.7622, 0.0683], ["Te", 0.1288, 0.4221, 0.999], ["Te", 0.1299, 0.4239, 0.1375], ["Mo", 0.4653, 0.2578, 0.0672], ["Te", 0.1306, 0.9225, 0.0006], ["Te", 0.1307, 0.9233, 0.1363], ["Mo", 0.6333, 0.5905, 0.0675], ["Te", 0.2969, 0.2576, 0.9995], ["Te", 0.2998, 0.2579, 0.1368], ["Mo", 0.7968, 0.9218, 0.0687], ["Te", 0.4598, 0.5898, 0.0042], ["Te", 0.4644, 0.5922, 0.1358], ["Mo", 0.6306, 0.0916, 0.0681], ["Te", 0.2966, 0.7587, 0.9986], ["Te", 0.2966, 0.7579, 0.1366], ["Mo", 0.7988, 0.4253, 0.0662], ["Te", 0.4639, 0.0897, 0.9988], ["Te", 0.464, 0.0914, 0.1365], ["Mo", 0.9622, 0.7564, 0.0681], ["Te", 0.6317, 0.424, 0.9979], ["Te", 0.6333, 0.4232, 0.1345], ["Mo", 0.9654, 0.258, 0.0684], ["Te", 0.6318, 0.9255, 0.0007], ["Te", 0.6311, 0.9255, 0.1373], ["N", 0.575, 0.7483, 0.8944], ["Al", 0.3596, 0.672, 0.8212], ["N", 0.3317, 0.8689, 0.739], ["N", 0.1387, 0.0372, 0.5298], ["Al", 0.5237, 0.2302, 0.3786], ["Al", 0.7057, 0.1681, 0.4397], ["Si", 0.3737, 0.5956, 0.3713], ["Si", 0.9566, 0.292, 0.4888], ["N", 0.1181, 0.2881, 0.3375], ["Si", 0.9808, 0.9853, 0.8629], ["Si", 0.1618, 0.1653, 0.74], ["N", 0.5331, 0.5307, 0.7002], ["Si", 0.2879, 0.918, 0.6223], ["Si", 0.1532, 0.5128, 0.7339], ["N", 0.4712, 0.8106, 0.5581], ["N", 0.2157, 0.4243, 0.5463], ["N", 0.4091, 0.894, 0.6414], ["Si", 0.0887, 0.4965, 0.394], ["Si", 0.2382, 0.1645, 0.4023], ["Si", 0.5595, 0.7695, 0.5227], ["N", 0.8745, 0.7463, 0.569], ["Al", 0.7239, 0.7462, 0.8828], ["N", 0.4858, 0.5685, 0.4006], ["N", 0.2256, 0.6579, 0.4993], ["Al", 0.1767, 0.3393, 0.413], ["N", 0.9645, 0.1066, 0.8362], ["Si", 0.0881, 0.803, 0.8273], ["N", 0.782, 0.8559, 0.3801], ["Si", 0.0651, 0.0967, 0.4915], ["N", 0.3033, 0.0655, 0.6326], ["Si", 0.7383, 0.1926, 0.5657], ["Si", 0.7024, 0.7561, 0.3309], ["N", 0.5267, 0.4179, 0.4571], ["Si", 0.6261, 0.259, 0.2759], ["N", 0.7445, 0.3454, 0.6971], ["N", 0.695, 0.6266, 0.3124], ["N", 0.9904, 0.4317, 0.3425], ["Si", 0.7867, 0.8158, 0.5872], ["N", 0.018, 0.3372, 0.4305], ["Al", 0.3609, 0.3442, 0.8546], ["Si", 0.1906, 0.4603, 0.8522], ["N", 0.8474, 0.1649, 0.5941], ["Al", 0.0462, 0.1212, 0.3321], ["Si", 0.1616, 0.5306, 0.5392], ["Al", 0.4338, 0.5942, 0.7229], ["N", 0.7341, 0.68, 0.4722], ["Si", 0.5596, 0.5413, 0.8236], ["N", 0.2876, 0.2563, 0.6977], ["Al", 0.7585, 0.8425, 0.462], ["N", 0.8895, 0.0952, 0.343], ["Al", 0.6136, 0.356, 0.5598], ["N", 0.3025, 0.9367, 0.3577], ["Si", 0.2279, 0.055, 0.852], ["N", 0.7462, 0.842, 0.7185], ["N", 0.0908, 0.2843, 0.6451], ["Si", 0.6242, 0.8001, 0.7629], ["N", 0.1927, 0.8893, 0.4467], ["N", 0.8127, 0.5047, 0.3933], ["Al", 0.7048, 0.4965, 0.3348], ["N", 0.0392, 0.0107, 0.7196], ["N", 0.6749, 0.9305, 0.8009], ["N", 0.4798, 0.494, 0.8817], ["N", 0.1146, 0.0347, 0.3661], ["Al", 0.146, 0.7201, 0.464], ["N", 0.4789, 0.3876, 0.7964], ["Al", 0.803, 0.0187, 0.8531], ["N", 0.6519, 0.7023, 0.624], ["Si", 0.8399, 0.3942, 0.3523], ["Al", 0.262, 0.383, 0.6589], ["N", 0.1931, 0.6178, 0.594], ["N", 0.9893, 0.1748, 0.5178], ["N", 0.1968, 0.5612, 0.7984], ["N", 0.5869, 0.0335, 0.7141], ["N", 0.5936, 0.0637, 0.565], ["N", 0.7707, 0.0356, 0.4441], ["Si", 0.4587, 0.8951, 0.7024], ["N", 0.3645, 0.1949, 0.8647], ["Al", 0.512, 0.8352, 0.3151], ["Si", 0.341, 0.9822, 0.4209], ["Al", 0.3741, 0.9429, 0.8045], ["N", 0.7336, 0.8747, 0.5378], ["N", 0.0009, 0.4116, 0.5358], ["Si", 0.4395, 0.3266, 0.2517], ["N", 0.0084, 0.6579, 0.851], ["Si", 0.7716, 0.9943, 0.3821], ["N", 0.3634, 0.1396, 0.4189], ["N", 0.4057, 0.4538, 0.6137], ["N", 0.9541, 0.9465, 0.4633], ["N", 0.0882, 0.2458, 0.7543], ["Si", 0.0599, 0.2572, 0.8201], ["N", 0.8357, 0.9075, 0.8883], ["Al", 0.5713, 0.8835, 0.8646], ["N", 0.2707, 0.4952, 0.7082], ["N", 0.5467, 0.3797, 0.3545], ["Al", 0.4642, 0.0328, 0.5209], ["N", 0.9171, 0.5492, 0.6209], ["Si", 0.0813, 0.9426, 0.7656], ["N", 0.5431, 0.1472, 0.3251], ["N", 0.7046, 0.1684, 0.2599], ["Si", 0.9483, 0.6466, 0.4098], ["Al", 0.0419, 0.2817, 0.5785], ["N", 0.304, 0.9221, 0.5569], ["N", 0.8726, 0.9435, 0.6307], ["Al", 0.8782, 0.4566, 0.5527], ["N", 0.0048, 0.8884, 0.8226], ["Al", 0.4335, 0.2097, 0.7961], ["N", 0.3137, 0.3185, 0.3789], ["N", 0.5161, 0.4805, 0.2331], ["N", 0.7391, 0.3235, 0.5875], ["N", 0.7931, 0.2139, 0.5027], ["Si", 0.7579, 0.4205, 0.6409], ["N", 0.0934, 0.813, 0.7579], ["N", 0.0705, 0.6188, 0.4107], ["N", 0.5043, 0.1127, 0.8062], ["Al", 0.6098, 0.1899, 0.7258], ["Si", 0.1784, 0.7793, 0.7164], ["Al", 0.4691, 0.2491, 0.4705], ["Al", 0.3029, 0.7579, 0.5543], ["Al", 0.9556, 0.2672, 0.3605], ["N", 0.5813, 0.7909, 0.4595], ["Si", 0.8496, 0.3644, 0.7452], ["Al", 0.9744, 0.7222, 0.6138], ["N", 0.4128, 0.7478, 0.3691], ["N", 0.868, 0.0984, 0.6975], ["N", 0.456, 0.1954, 0.5362], ["Si", 0.2732, 0.3577, 0.3167], ["N", 0.5104, 0.6499, 0.791], ["Si", 0.4689, 0.424, 0.3948], ["N", 0.0274, 0.3725, 0.8477], ["N", 0.3108, 0.5851, 0.884], ["Al", 0.7317, 0.0622, 0.7437], ["N", 0.4604, 0.9133, 0.2673], ["N", 0.4912, 0.606, 0.5266], ["N", 0.7193, 0.6251, 0.8364], ["N", 0.294, 0.2702, 0.2719], ["Si", 0.8094, 0.0458, 0.6328], ["N", 0.4136, 0.8358, 0.8421], ["N", 0.2312, 0.5073, 0.4004], ["Si", 0.6392, 0.8027, 0.6661], ["N", 0.6017, 0.7661, 0.2907], ["N", 0.3667, 0.5185, 0.3126], ["Si", 0.5642, 0.5355, 0.6365], ["N", 0.8692, 0.4723, 0.7895], ["Al", 0.0899, 0.6054, 0.6424], ["N", 0.7622, 0.4868, 0.5158], ["Si", 0.3695, 0.4952, 0.5582], ["Al", 0.0164, 0.5156, 0.8251], ["Al", 0.8471, 0.5897, 0.822], ["N", 0.2203, 0.0965, 0.7842], ["N", 0.1206, 0.0497, 0.8947], ["Al", 0.5094, 0.8618, 0.4188], ["Al", 0.409, 0.9971, 0.3066], ["Si", 0.4496, 0.6042, 0.9046], ["Al", 0.0657, 0.8895, 0.4884], ["N", 0.212, 0.3336, 0.8451], ["Al", 0.6554, 0.1468, 0.8272], ["Si", 0.0092, 0.257, 0.701], ["N", 0.6834, 0.0592, 0.8791], ["N", 0.6548, 0.9321, 0.6347], ["Al", 0.5592, 0.5967, 0.4636], ["N", 0.1671, 0.2014, 0.4492], ["Al", 0.8109, 0.0553, 0.5122], ["N", 0.7501, 0.3914, 0.3012], ["N", 0.7612, 0.2134, 0.7737], ["Si", 0.3523, 0.1675, 0.6785], ["Al", 0.9481, 0.9003, 0.395], ["N", 0.6262, 0.9664, 0.3609], ["Si", 0.8282, 0.6535, 0.5099], ["Al", 0.1422, 0.8884, 0.3723], ["Al", 0.6927, 0.4323, 0.4478], ["N", 0.9738, 0.7035, 0.4804], ["N", 0.4628, 0.9783, 0.4527], ["Al", 0.2883, 0.0806, 0.5587], ["N", 0.9763, 0.7739, 0.3752], ["Al", 0.4685, 0.3781, 0.7268], ["N", 0.5199, 0.2554, 0.2359], ["N", 0.7836, 0.2412, 0.376], ["Si", 0.8926, 0.9629, 0.6963], ["N", 0.2381, 0.9217, 0.8456], ["N", 0.1386, 0.8015, 0.6482], ["Al", 0.6789, 0.118, 0.3314], ["N", 0.614, 0.2562, 0.441], ["N", 0.4748, 0.2245, 0.7188], ["N", 0.637, 0.4495, 0.6206], ["Si", 0.5357, 0.93, 0.5998], ["N", 0.5129, 0.7737, 0.7098], ["Al", 0.5264, 0.59, 0.2835], ["N", 0.1309, 0.6269, 0.7089], ["N", 0.9939, 0.382, 0.7233], ["H", 0.4105, 0.8567, 0.2379], ["H", 0.6486, 0.0879, 0.2397], ["H", 0.7913, 0.2158, 0.2439], ["H", 0.6065, 0.507, 0.2243], ["H", 0.1488, 0.1294, 0.9151], ["H", 0.4206, 0.1934, 0.8929], ["H", 0.3547, 0.8163, 0.8728], ["H", 0.6956, 0.096, 0.9148]]}, "structure_after_r2scan": {"lattice_angstrom": [[12.271, 0.0, 0.0], [-6.135, 10.627, 0.0], [0.0, 0.0, 26.222]], "sites_fractional": [["Mo", 0.1248, 0.5783, 0.0676], ["Te", 0.7888, 0.247, 0.9991], ["Te", 0.7893, 0.2501, 0.1355], ["Mo", 0.2833, 0.9095, 0.0681], ["Te", 0.9569, 0.5798, 0.9989], ["Te", 0.9546, 0.5796, 0.135], ["Mo", 0.1225, 0.077, 0.068], ["Te", 0.7842, 0.7418, 0.9975], ["Te", 0.7844, 0.7429, 0.1364], ["Mo", 0.2776, 0.4054, 0.0689], ["Te", 0.9538, 0.0793, 0.0009], ["Te", 0.9522, 0.077, 0.1352], ["Mo", 0.4523, 0.7557, 0.0678], ["Te", 0.1186, 0.4106, 0.998], ["Te", 0.1189, 0.4119, 0.1388], ["Mo", 0.4558, 0.2492, 0.0678], ["Te", 0.1199, 0.9105, 0.999], ["Te", 0.1177, 0.9099, 0.1372], ["Mo", 0.6232, 0.5767, 0.0665], ["Te", 0.2869, 0.2456, 1.0], ["Te", 0.2878, 0.2443, 0.1375], ["Mo", 0.7822, 0.9075, 0.0669], ["Te", 0.4474, 0.5793, 0.0059], ["Te", 0.4527, 0.581, 0.1344], ["Mo", 0.6226, 0.0808, 0.0685], ["Te", 0.2853, 0.7483, 0.998], ["Te", 0.2856, 0.7464, 0.1378], ["Mo", 0.7867, 0.4129, 0.0662], ["Te", 0.4532, 0.079, 0.0003], ["Te", 0.4529, 0.0795, 0.1365], ["Mo", 0.9522, 0.7464, 0.067], ["Te", 0.6207, 0.4105, 0.997], ["Te", 0.6237, 0.4128, 0.1356], ["Mo", 0.9559, 0.2496, 0.068], ["Te", 0.6202, 0.9168, 0.9998], ["Te", 0.6213, 0.9143, 0.1379], ["N", 0.5765, 0.7488, 0.8959], ["Al", 0.3639, 0.6747, 0.822], ["N", 0.3347, 0.8712, 0.7397], ["N", 0.14, 0.0379, 0.5293], ["Al", 0.524, 0.2311, 0.3784], ["Al", 0.7125, 0.173, 0.439], ["Si", 0.3743, 0.5969, 0.3702], ["Si", 0.9593, 0.2946, 0.4888], ["N", 0.1191, 0.2903, 0.3366], ["Si", 0.9833, 0.9869, 0.8632], ["Si", 0.1647, 0.1676, 0.7396], ["N", 0.5366, 0.5345, 0.7005], ["Si", 0.2914, 0.9209, 0.6227], ["Si", 0.157, 0.5164, 0.7338], ["N", 0.4719, 0.8123, 0.5582], ["N", 0.2177, 0.428, 0.5478], ["N", 0.4131, 0.8983, 0.6421], ["Si", 0.0907, 0.4992, 0.3935], ["Si", 0.2393, 0.1662, 0.4021], ["Si", 0.5602, 0.7722, 0.5221], ["N", 0.8739, 0.7473, 0.5687], ["Al", 0.7265, 0.7462, 0.8864], ["N", 0.4883, 0.5711, 0.3995], ["N", 0.227, 0.6597, 0.4985], ["Al", 0.177, 0.3409, 0.4117], ["N", 0.967, 0.108, 0.8364], ["Si", 0.092, 0.8064, 0.8275], ["N", 0.782, 0.8575, 0.3806], ["Si", 0.0665, 0.0988, 0.4915], ["N", 0.306, 0.0684, 0.6333], ["Si", 0.7414, 0.1952, 0.566], ["Si", 0.702, 0.7557, 0.3317], ["N", 0.5282, 0.4194, 0.4564], ["Si", 0.626, 0.2594, 0.2752], ["N", 0.748, 0.3483, 0.6976], ["N", 0.6975, 0.628, 0.3125], ["N", 0.9927, 0.4349, 0.3416], ["Si", 0.787, 0.8177, 0.5862], ["N", 0.019, 0.3407, 0.4302], ["Al", 0.3651, 0.3474, 0.8551], ["Si", 0.195, 0.4627, 0.8514], ["N", 0.8514, 0.1718, 0.5962], ["Al", 0.0484, 0.1235, 0.3319], ["Si", 0.1633, 0.5342, 0.5394], ["Al", 0.4374, 0.5976, 0.7232], ["N", 0.7337, 0.6801, 0.472], ["Si", 0.5631, 0.5451, 0.8244], ["N", 0.2914, 0.2594, 0.6981], ["Al", 0.7585, 0.8412, 0.4609], ["N", 0.8917, 0.096, 0.3429], ["Al", 0.6155, 0.3576, 0.5597], ["N", 0.3018, 0.9373, 0.3578], ["Si", 0.2319, 0.0591, 0.851], ["N", 0.7488, 0.8435, 0.7189], ["N", 0.0934, 0.2862, 0.6455], ["Si", 0.6274, 0.8027, 0.7634], ["N", 0.1926, 0.8906, 0.4464], ["N", 0.8129, 0.5052, 0.3929], ["Al", 0.7045, 0.4967, 0.3347], ["N", 0.0411, 0.0129, 0.7194], ["N", 0.6771, 0.9326, 0.8015], ["N", 0.4831, 0.4965, 0.8825], ["N", 0.1155, 0.0366, 0.366], ["Al", 0.1472, 0.7219, 0.4632], ["N", 0.4826, 0.3921, 0.7965], ["Al", 0.8057, 0.0197, 0.8531], ["N", 0.6536, 0.705, 0.6241], ["Si", 0.8419, 0.3966, 0.3511], ["Al", 0.2643, 0.3858, 0.6585], ["N", 0.1953, 0.6229, 0.5938], ["N", 0.9902, 0.1764, 0.5182], ["N", 0.2004, 0.5649, 0.7985], ["N", 0.5898, 0.0361, 0.7156], ["N", 0.5965, 0.0665, 0.5651], ["N", 0.7719, 0.0432, 0.4425], ["Si", 0.462, 0.8982, 0.7029], ["N", 0.3693, 0.1982, 0.8643], ["Al", 0.5143, 0.837, 0.3146], ["Si", 0.3408, 0.983, 0.4208], ["Al", 0.3789, 0.9467, 0.8049], ["N", 0.7344, 0.8782, 0.5374], ["N", 0.003, 0.4143, 0.5364], ["Si", 0.4416, 0.3282, 0.2521], ["N", 0.013, 0.6613, 0.8513], ["Si", 0.7713, 0.9959, 0.3813], ["N", 0.3649, 0.1416, 0.4188], ["N", 0.4078, 0.4559, 0.6139], ["N", 0.9546, 0.9487, 0.4633], ["N", 0.0908, 0.2476, 0.7545], ["Si", 0.063, 0.2585, 0.8202], ["N", 0.8383, 0.9087, 0.8884], ["Al", 0.5752, 0.8851, 0.8663], ["N", 0.2745, 0.4987, 0.7082], ["N", 0.5459, 0.3796, 0.3536], ["Al", 0.4678, 0.0363, 0.5202], ["N", 0.92, 0.5533, 0.6212], ["Si", 0.0829, 0.9445, 0.7652], ["N", 0.5427, 0.1484, 0.3247], ["N", 0.7034, 0.1671, 0.2597], ["Si", 0.9485, 0.648, 0.4095], ["Al", 0.0415, 0.2843, 0.5791], ["N", 0.3074, 0.9257, 0.5573], ["N", 0.8727, 0.9451, 0.6306], ["Al", 0.8799, 0.4591, 0.5527], ["N", 0.007, 0.8899, 0.8224], ["Al", 0.4444, 0.2179, 0.797], ["N", 0.3143, 0.3205, 0.3788], ["N", 0.52, 0.4822, 0.2329], ["N", 0.7411, 0.3259, 0.5882], ["N", 0.796, 0.217, 0.5032], ["Si", 0.7609, 0.4237, 0.6411], ["N", 0.0955, 0.815, 0.7579], ["N", 0.071, 0.6207, 0.4101], ["N", 0.5103, 0.1171, 0.8069], ["Al", 0.6145, 0.1935, 0.7263], ["Si", 0.1816, 0.7824, 0.7163], ["Al", 0.4707, 0.2507, 0.4704], ["Al", 0.304, 0.7618, 0.5528], ["Al", 0.9569, 0.2693, 0.3594], ["N", 0.5821, 0.7925, 0.459], ["Si", 0.8535, 0.3673, 0.7455], ["Al", 0.9766, 0.7265, 0.613], ["N", 0.4138, 0.7492, 0.3682], ["N", 0.8705, 0.1003, 0.698], ["N", 0.4586, 0.1978, 0.5364], ["Si", 0.2748, 0.3594, 0.3164], ["N", 0.5142, 0.6529, 0.7915], ["Si", 0.4698, 0.4257, 0.3944], ["N", 0.0321, 0.3754, 0.8471], ["N", 0.3134, 0.5855, 0.8841], ["Al", 0.7348, 0.0649, 0.7445], ["N", 0.459, 0.9126, 0.2665], ["N", 0.493, 0.6082, 0.5268], ["N", 0.7226, 0.6276, 0.8377], ["N", 0.2962, 0.2709, 0.2722], ["Si", 0.8106, 0.0487, 0.6326], ["N", 0.4174, 0.8388, 0.8431], ["N", 0.2326, 0.509, 0.3997], ["Si", 0.6419, 0.8059, 0.6661], ["N", 0.604, 0.7677, 0.2908], ["N", 0.3679, 0.52, 0.3114], ["Si", 0.5664, 0.5382, 0.6366], ["N", 0.873, 0.4754, 0.79], ["Al", 0.093, 0.6111, 0.6423], ["N", 0.7624, 0.487, 0.5157], ["Si", 0.3719, 0.4984, 0.5585], ["Al", 0.0213, 0.5193, 0.8252], ["Al", 0.851, 0.5932, 0.8226], ["N", 0.2206, 0.0979, 0.7839], ["N", 0.1245, 0.0532, 0.8938], ["Al", 0.5092, 0.8626, 0.418], ["Al", 0.4092, 0.996, 0.307], ["Si", 0.451, 0.6044, 0.9069], ["Al", 0.0659, 0.8905, 0.4876], ["N", 0.2156, 0.3354, 0.8447], ["Al", 0.661, 0.1508, 0.8282], ["Si", 0.0118, 0.2592, 0.7011], ["N", 0.6875, 0.0611, 0.8797], ["N", 0.6562, 0.9352, 0.6352], ["Al", 0.5589, 0.5984, 0.463], ["N", 0.1664, 0.2029, 0.4486], ["Al", 0.8119, 0.0557, 0.51], ["N", 0.7505, 0.393, 0.3002], ["N", 0.7659, 0.2167, 0.7742], ["Si", 0.3567, 0.1702, 0.6793], ["Al", 0.9502, 0.9055, 0.3946], ["N", 0.6263, 0.9685, 0.3601], ["Si", 0.8281, 0.6537, 0.5094], ["Al", 0.1417, 0.8887, 0.3724], ["Al", 0.6937, 0.4325, 0.4476], ["N", 0.9742, 0.7047, 0.4806], ["N", 0.4608, 0.9767, 0.4527], ["Al", 0.2897, 0.0812, 0.5585], ["N", 0.9756, 0.7764, 0.3758], ["Al", 0.4705, 0.3811, 0.7267], ["N", 0.5198, 0.2554, 0.2349], ["N", 0.7862, 0.244, 0.3748], ["Si", 0.8943, 0.965, 0.6959], ["N", 0.2421, 0.926, 0.8448], ["N", 0.1416, 0.8044, 0.6488], ["Al", 0.6787, 0.1203, 0.3313], ["N", 0.616, 0.2568, 0.4407], ["N", 0.4785, 0.2274, 0.7203], ["N", 0.6379, 0.4506, 0.6211], ["Si", 0.5377, 0.9324, 0.5996], ["N", 0.5165, 0.7776, 0.7106], ["Al", 0.5287, 0.5917, 0.2834], ["N", 0.1337, 0.6298, 0.7091], ["N", 0.9975, 0.3848, 0.7235], ["H", 0.3956, 0.8448, 0.2428], ["H", 0.6452, 0.0852, 0.2405], ["H", 0.7894, 0.2127, 0.2431], ["H", 0.6109, 0.5071, 0.2254], ["H", 0.1522, 0.1337, 0.9136], ["H", 0.4218, 0.1946, 0.8936], ["H", 0.3588, 0.82, 0.8739], ["H", 0.7009, 0.0976, 0.9155]]}, "definitions": "The barrier for holes is the channel's valence edge less the insulator's, and that for electrons is the insulator's conduction edge less the channel's. By our own rule, the glass's valence edge passes over one filled level for every 20 anions, which in oxides usually puts it 0.2 to 0.7 eV under the highest, and with nitrogen can put it further. Its conduction edge passes over up to as many empty levels that are spread over fewer than ten atoms.", "run_times": ["r²SCAN and HSE06 on the channel in our DFT code, 2 runs (3 to 12 atoms): 17 to 235 s each on 16 vCPUs (AMD EPYC, Intel Xeon).", "melt, quench and vibrations of the glass with PET-MAD, 6 runs (130 atoms): 1,259 to 3,785 s each on 4 vCPUs (AMD EPYC, Intel Xeon).", "r²SCAN relaxation of the glass in our DFT code, 5 runs (130 atoms): 117 to 394 s each on 16 vCPUs (AMD EPYC, Intel Xeon).", "levels of the glass in our DFT code, once with HSE06 and twice with dielectric-dependent PBE0, 5 runs (130 atoms): 137 to 277 s each on 16 vCPUs (AMD EPYC, Intel Xeon).", "r²SCAN relaxation of the glass in our DFT code, with no result: 255 s on 16 vCPUs (Intel Xeon).", "melt and quench of the film with PET-MAD, 16 runs (197 atoms): 2,802 to 4,890 s each on 4 vCPUs (AMD EPYC).", "relaxation of the sheet on the film with PET-MAD and D3, 16 runs (233 atoms): 451 to 1,094 s each on 4 vCPUs (AMD EPYC).", "r²SCAN+rVV10 relaxation of the stack in our DFT code, 16 runs (233 atoms): 116 to 344 s each on 16 vCPUs (AMD EPYC, Intel Xeon)."]}